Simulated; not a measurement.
{"formula": "Mg4MnTe4Se", "space_group": "I-4", "property": "lattice thermal conductivity", "of": {"temperature_K": 600}, "method": {"name": "the phonons' Boltzmann equation with three-phonon, four-phonon and isotope scattering but none by spins, and wave-like tunnelling between branches, on forces from r²SCAN+rVV10", "program": "The DFT code, phono3py 4.13 and FourPhonon 1.3, with our own scripts for the force constants", "known_error": "In our tests near 300 K, some in PBEsol, crystals that were too anharmonic for this method or had imaginary modes came out at 0.3 to 4 times the measured value."}, "notes": ["Te and Se are ordered here on sites with like surroundings, over which a real sample may mix them at random. The conductivity is the ordered model's. Scattering by disorder is left out, so the disordered alloy's may be several times lower, above all where it mixes unlike masses.", "The forces are those of the antiferromagnetic state that was calculated, at 0 K. Heat that the spins carry is left out, and so is their scattering of phonons. That scattering would lower the lattice's part, above all where the spins are disordered. In our test at 300 K, MnF₂, MnO and MnTe, and NiO and Fe₂O₃ with a U, came out at 0.7 to 1.4 times their measured conductivities, but Cr₂O₃ at 3.4 times.", "Wavevectors q are in the reciprocal axes of the conventional cell.", "The values leave out spin–orbit coupling.", "The remaining notes are on the crystal's structure and ground state.", "Without a U, the gap in r²SCAN+rVV10 of a compound with moments on an open d shell can be several times too narrow.", "With spin–orbit coupling a gap in r²SCAN+rVV10 is usually too narrow, so it needn't be nearer the real one than the gap without.", "r²SCAN+rVV10 can choose the wrong magnetic order, or give one to a crystal that really has none."], "caution": "Some of these results are doubtful; see the notes after them.", "structure": {"cell": {"a": 9.968, "c": 6.315}, "sites": [["Mg", "8g", 0.0946, 0.3089, 0.4828], ["Mn", "2a", 0, 0, 0], ["Te", "8g", 0.0989, 0.7985, 0.7536], ["Se", "2c", 0, 0.5, 0.25]], "relaxed_in": "r²SCAN+rVV10", "starting_structure": "a calculated one, made by putting other elements into a structure from the Materials Project or the Crystallography Open Database and relaxing it with the learned potential PET-OMat"}, "values": {"conductivity_W_per_m_K": null}, "ground_state": {"method": "r²SCAN+rVV10", "program": "dft", "energy_above_hull_meV_per_atom": 21, "magnetic_order": "antiferromagnetic"}, "notes_on_the_results": {"notes": ["The conductivity isn't settled, since in displacements as large as thermal motion's at 600 K the cubic forces are 32.4% of the harmonic ones, and we trust force constants of the lattice at rest only up to 30%. Its phonons' widths are on average 2.9% of their frequencies. The fitted force constants give no imaginary phonon.", "The solution itself came to 3.50 W/(m K), as a mean over directions. That and the figures below may be far off, and count as no values. In our tests, crystals that were too anharmonic mostly came out at 0.4 to 0.9 times their measured conductivities, but CuI at 4 times. The force constants were fitted to the forces in 70 randomly displaced supercells, with Born charges found by perturbation theory with PBEsol+U, on the crystal as relaxed in that, with a U of 3.9 eV on Mn.", "By direction, the solution came to 3.58 W/(m K) in the plane of a and b, and 3.33 along c.", "The heat capacity is 1.30 MJ/(m³ K). In displacements as large as classical thermal motion's, the cubic forces are 32% of the harmonic ones. The strongest bonds set that figure, which says little of a loosely held atom. Over all the modes, most of which carry little heat, the phonons' widths are on average 2.9% of their frequencies, and would be 1.1% without four-phonon scattering. Four-phonon collisions make 27% of the scattering of those that carry the heat.", "Half of the heat is carried by phonons below 29 cm⁻¹, and nine tenths below 67, in a spectrum that reaches 301 and whose widest gap runs from 136 to 188. Half is carried by free paths of over 87 nm, in modes that hold 0.68% of the heat capacity. Half is carried by phonons that are faster than 2.1 km/s, and half by those that live longer than 37 ps. These medians follow whichever modes still carry the heat, so more scattering can raise them.", "By frequency, in steps of 10 cm⁻¹ from zero, the shares of the heat are 3, 25, 28, 18, 10, 3, 3, 3 and 2%, with 4% above 90. By branch, counted from the lowest at each wavevector, the first 6 carry 27, 34, 23, 2, 1 and 1%, and the other 24 together 13%.", "These are the 8 modes with the largest shares of the heat on this mesh of 882 wavevectors, each with its number of equivalent wavevectors, its frequency, speed and lifetime, and their joint share: branch 3 at q = (1/7, 0, 1/9), ×8, 30 cm⁻¹, 3.9 km/s, 55 ps, 4.9%; branch 3 at q = (1/7, 0, 0), ×4, 18 cm⁻¹, 3.8 km/s, 100 ps, 4.4%; branch 2 at q = (1/7, 0, 1/9), ×8, 17 cm⁻¹, 2.5 km/s, 100 ps, 3.8%; branch 2 at q = (1/7, 0, 0), ×4, 10 cm⁻¹, 2.2 km/s, 260 ps, 3.5%; branch 1 at q = (1/7, 0, 0), ×4, 9 cm⁻¹, 2.2 km/s, 200 ps, 2.9%; branch 2 at q = (1/7, 1/7, 1/9), ×8, 17 cm⁻¹, 2.5 km/s, 81 ps, 2.6%; branch 3 at q = (1/7, 1/7, 1/9), ×8, 36 cm⁻¹, 3.8 km/s, 34 ps, 2.5%; branch 3 at q = (1/7, 1/7, 0), ×4, 26 cm⁻¹, 3.8 km/s, 66 ps, 2.5%. The modes nearest Γ also stand for the longer waves that the mesh misses, so their shares, and those of the lowest frequencies, depend on the mesh. The four-phonon rates are sampled at random, so the lifetime and share of a mode that is scattered mostly that way can be far off.", "It would be 41% higher without four-phonon scattering, 1% higher with one isotope of each element, and the same by relaxation times, which treat every collision as resisting the flow. Tunnelling between modes gives 4% of it, or 0.14 W/(m K), which is left out of the shares of the heat above. Our own correction for the longest sound waves, which phono3py's mesh samples poorly, gives 13% of the conductivity. In grains of 100 nm, whose walls scatter every phonon, it is 1.93 W/(m K), or 55% as much. That includes 0.14 W/(m K) of tunnelling, which was calculated again with the walls' scattering added to the modes' widths. Of the heat in those grains, tunnelling aside, half is carried below 36 cm⁻¹ and nine tenths below 84, and the lowest three branches carry 71%. With tunnelling, the conductivity within such a grain is 1.96 W/(m K) along a, 1.96 along b and 1.85 along c. Tunnelling isn't calculated again for the mean values without four-phonon scattering and with one isotope of each element, but is held at 0.14 W/(m K).", "By the fitted force constants, the lowest optical mode at Γ is 62 cm⁻¹, with 72% of its kinetic energy on Te, 12% on Mg and 11% on Mn; and the lowest mode of the waves that double the cell, at q = (1/2, 1/2, 0), is 35 cm⁻¹, moving the atoms mostly perpendicular to c, with 78% of its kinetic energy on Te and 13% on Mn. Under 40 cm⁻¹ the fit can be off by tens of cm⁻¹, and can hide a weak instability. A mode can be low because its atoms are heavy, so these shares needn't show which atom is held most loosely.", "A separate calculation of its harmonic spectrum, by frozen waves, found no imaginary mode at its own wavevectors.", "The remaining notes are on the crystal's structure and ground state.", "The ground state's band edges weren't searched for again with spin–orbit coupling, so its gap with that may be too wide."]}, "run_times": {"this_property": ["Drawing of randomly displaced supercells: 2 s on 4 vCPUs (AMD EPYC).", "r²SCAN+rVV10 single point, 74 runs (spin-polarised): from 29 s (60 atoms, 4 k-points) to 2.5 min (100 atoms, 9 k-points) on 16 vCPUs, summing to 79 min.", "PBEsol+U single point (20 atoms, 16 k-points, spin-polarised): 14 s on 4 vCPUs (AMD EPYC 9R45).", "PBEsol+U single point (20 atoms, 72 k-points, spin-polarised): 14 s on 16 vCPUs (AMD EPYC).", "PBEsol+U relaxation (20 atoms, 16 k-points, spin-polarised, 4 steps): 13 s on 16 vCPUs (AMD EPYC).", "PBEsol+U single point with band energies, 2 runs (20 atoms, 72 k-points, spin-polarised): 16 s (bands at 3 k-points) and 34 s (bands at 38 k-points) on 16 vCPUs (AMD EPYC).", "PBEsol+U DFPT permittivity and Born charges with their ground state (20 atoms, 24 k-points, further k-points of its own for the field's response, spin-polarised): 69 s on 16 vCPUs (AMD EPYC).", "phono3py and FourPhonon, phonon Boltzmann transport with three-phonon scattering and randomly sampled four-phonon processes, after a fit of force constants to given forces (10 atoms, 882 three-phonon q-points): 3.1 min on 16 vCPUs (Intel Xeon).", "Together these used 22 vCPU-hours."]}}